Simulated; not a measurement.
{"property": "migration barrier, by several methods", "host": "ZrO2", "host_structure": "monoclinic", "defect": "interstitial Mg", "charge": 2, "unpaired_electrons": 0, "definition": "The highest point of the lowest path that was found on which the guest can travel without end in at least one direction, counted from the defect's lowest form (a form is a relaxed local minimum), at a fixed charge and spin. As for diffusion in equilibrium, the path needn't pass through that form, though a guest that starts there has to get out of it first. The guest may take a host atom's site while that atom stays beside it (within 3.3 Å for the lowest form, unless the path has a lower one, and about 4.7 Å on the way, or 0.3 Å more in the larger cell). It leaves out the energy to form the defect, and any trapping at others. That path is r²SCAN's, for travel in all three dimensions, to within about 0.05 eV. Only this charge was tried. It needn't be the stable one at a given Fermi level.", "in_every_method": "The structures are r²SCAN's, in fixed supercells on the host's r²SCAN lattice, and the other methods' values are at those. A method shares the doubts of those that it builds on. There is no zero-point, thermal or spin–orbit term, and the two functionals have no added dispersion term. The values are for supercells with no spin polarisation, and a state with opposite moments on two parts of the defect can be lower. A charged cell has a uniform background, and no correction, which would nearly cancel in a barrier.", "check_against_measurements": "The only measured barriers of interstitials in oxides were of H, Li and He in TiO₂, SnO₂ and In₂O₃. The methods agreed far better with each other than with those. The search can miss a lower form or path, which no later method would mend, and a measured barrier can include trapping or be along a harder direction.", "methods": [{"method": "r²SCAN", "program": "dft", "how": "Plane-wave PAW DFT, on the host's r²SCAN lattice, with the supercell fixed and all atoms free. Forms were relaxed from many starts and joined by climbing-image elastic bands, in r²SCAN at 420 eV, in 96 sites with one mean-value k-point. The search then went on from its low forms and hops in 240 sites with the Γ point. In all it took 131 relaxations and 105 bands in r²SCAN. r²SCAN's barrier is from single points on the deciding structures, at 520 eV with one mean-value k-point. Those runs were made earlier, and aren't among the times below.", "known_error": "It missed 5 measured barriers in oxides by 0.42 eV on average (at worst 1.16 too low).", "barrier_eV": 2.53}, {"method": "HSE06", "program": "dft", "how": "r²SCAN's value, plus the change from r²SCAN to HSE06 in self-consistent single points, in 96 sites at 520 eV with one mean-value k-point.", "known_error": "It missed 5 measured barriers in oxides by 0.44 eV on average (at worst 1.17 too low).", "barrier_eV": 2.4}, {"method": "RPA+ on r²SCAN's orbitals", "program": "dft", "how": "r²SCAN's value, plus the change from r²SCAN to exact exchange with random-phase correlation and a local short-range correction, evaluated once on r²SCAN's orbitals. That is for the whole cell of 96 sites at 500 eV, without the cores' correlation, at the one k-point (½, ½, 0).", "known_error": "It missed 5 measured barriers in oxides by 0.47 eV on average (at worst 1.16 too low). Another k-point moved its change by up to 0.24 eV in a test with a small gap, and by 0.03 or less in four others.", "barrier_eV": 2.6, "each_run_with_its_scf": ["75.8 minutes on 32 vCPUs, with 25 GiB", "86.1 minutes on 32 vCPUs, with 25 GiB"]}, {"method": "RPA+ on HSE06's orbitals", "program": "dft", "how": "HSE06's value, plus the change from HSE06 to exact exchange with random-phase correlation and a local short-range correction, evaluated once on HSE06's orbitals. That is for the whole cell of 96 sites at 500 eV, without the cores' correlation, at the one k-point (½, ½, 0).", "known_error": "It missed 5 measured barriers in oxides by 0.47 eV on average (at worst 1.16 too low). Other k-points moved its change by up to 0.05 eV in five hops in Si and Ge.", "barrier_eV": 2.61, "each_run_with_its_scf": ["94.3 minutes on 32 vCPUs, with 37 GiB", "112.5 minutes on 32 vCPUs, with 37 GiB"]}, {"method": "CCSD(T) embedded in RPA+", "program": "dft", "how": "The value in RPA+ on HSE06's orbitals, plus the change when coupled cluster with singles, doubles and perturbative triples replaces it for a region around the defect, in the same cell and at the same k-point. It keeps about 8 to 11 virtual natural orbitals for each occupied one, with an MP2 correction for more. The rest of the crystal stays in RPA+.", "known_error": "It missed 5 measured barriers in oxides by 0.46 eV on average (at worst 1.13 too low). A larger region or more virtual orbitals moved it by up to 0.03 eV in five simple closed-shell hops.", "why_null": "It wasn't run, since a region of whole shells, with all the nearest neighbours of the atoms that change, would have over about 48 occupied orbitals, the limit that was set for these machines' memory.", "barrier_eV": null}], "structures": {"about": "r²SCAN's places in the smaller cell, in Å, of the atoms near the change, at the minimum and then at the saddle, where like atoms are paired by nearness. The saddle needn't lie beside the minimum, so the arrows needn't show a single hop, and an atom's periodic image may be nearer to the guest than the place that is shown.", "unit_cell_ang": [[5.154, 0.0, 0.0], [0.0, 5.226, 0.0], [-0.872, 0.0, 5.259]], "supercell_ang": [[-1.744, 0.0, 10.518], [9.436, 0.0, 5.259], [-0.872, 10.451, 5.259]], "atoms": ["Mg 0.00 0.00 0.00 → -0.61 0.17 -1.06", "Zr -0.46 -0.40 -3.59 → 0.19 -0.16 -4.40", "O 0.30 -1.00 -1.62 → 0.47 -1.23 -1.63", "O 0.88 1.52 -0.73 → 0.74 1.42 -0.61", "O -1.55 1.15 -2.35 → -1.63 1.23 -2.31", "O 1.32 0.67 -3.36 → 1.26 0.83 -3.09", "O 0.70 -1.96 -4.26 → 0.76 -2.03 -4.32", "O 0.37 0.63 1.86 → 0.29 0.78 2.10", "O -0.18 -1.80 0.90 → -0.14 -1.84 0.96", "O -1.14 1.08 -4.98 → -1.21 1.15 -5.07", "O -1.86 0.95 0.25 → -1.92 1.02 0.24", "O 1.70 1.54 -5.99 → 1.42 1.18 -5.62", "O -2.03 -1.56 -2.56 → -2.09 -1.56 -2.48", "O -1.63 -1.46 -5.18 → -1.52 -1.43 -5.28", "Zr -1.60 -0.49 1.91 → -1.41 -0.44 1.78", "O -2.55 -1.50 0.08 → -2.45 -1.44 0.04", "Zr -0.90 2.70 -1.01 → -0.95 2.83 -0.99", "O 1.11 -1.11 -6.90 → 1.06 -1.05 -6.79", "Zr -3.16 -0.01 -1.39 → -3.30 -0.04 -1.44", "Zr 2.25 0.03 -1.55 → 2.19 -0.03 -1.38", "Zr -0.96 -2.66 -0.97 → -0.91 -2.66 -0.99", "O 2.66 -1.43 -0.03 → 2.72 -1.50 0.04", "Zr 1.62 2.24 1.23 → 1.54 2.19 1.24", "Zr -0.08 -2.66 -6.15 → -0.06 -2.72 -6.26"]}, "run_times": ["r²SCAN single point, in the DFT code, 2 runs (97 atoms): 12 to 13 s each on 16 vCPUs (AMD EPYC).", "HSE06 single point, in the DFT code, 2 runs (97 atoms): 55 to 58 s each on 16 vCPUs (AMD EPYC).", "RPA+ single point, in the DFT code, 4 runs (97 atoms): 4,547 to 6,753 s each on 32 vCPUs (Intel Xeon)."]}